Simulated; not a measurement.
{"title": "First ligand exchange, on Si(100)-(2×1), with one OH and one H on each dimer, and every OH on the same side of the row: AlMe₃ monomer binds at O–H and loses Me as CH₄", "sort": "first ligand exchange", "process": "Steps of this sort occur in a precursor's half-cycle of atomic layer deposition. These molecules and this surface are one of many combinations that were calculated for comparison, and need not be a working process.", "equation": "O–H* + AlMe₃ → O–AlMe₂* + CH₄", "notation": "A star marks what is bound to the surface. Me is methyl. AlMe₃ arrives as a monomer. Such compounds can form dimers or chains, and the energies leave out what it takes to part those.", "surface": "Si(100)-(2×1), with one OH and one H on each dimer, and every OH on the same side of the row", "molecules": ["AlMe₃, trimethylaluminium (TMA)", "CH₄, methane"], "series": [{"series": "on several surfaces: AlMe₃ monomer binds at X–H and loses Me as CH₄", "what_changes": "the surface", "here": "Si(100)-(2×1), with one OH and one H on each dimer, and every OH on the same side of the row"}, {"series": "on Si(100)-(2×1), with one OH and one H on each dimer, and every OH on the same side of the row: MMe₃ binds at O–H and loses Me as CH₄", "what_changes": "the central atom M", "here": "Al (monomer)"}, {"series": "on Si(100)-(2×1), with one OH and one H on each dimer, and every OH on the same side of the row: AlL₃ binds at O–H and loses L as HL", "what_changes": "the ligand L", "here": "Me (monomer)"}, {"series": "on Si(100)-(2×1), with one OH and one H on each dimer, and every OH on the same side of the row: a precursor of Al binds at O–H and loses Me as CH₄", "what_changes": "the rest of the precursor", "here": "AlMe₃ monomer"}, {"series": "on Si(100)-(2×1), with one OH and one H on each dimer, and every OH on the same side of the row: AlMe₃ monomer loses one Me after another, the first as it arrives from the gas", "what_changes": "the number of ligands already lost", "here": 0}], "method": {"slab": "The slab was cut from the bulk crystal, with 7 atomic layers and an H-capped back. The lowest 2 layers and their H are held. The best arrangements from annealing with the learned potential PET-MAD-S were at most 0.01 eV lower in DFT. The cell has r²SCAN+rVV10's own lattice constants. For this record DFT relaxed all but the 32 held atoms of the slab's 84 (Si₅₆H₂₄O₄), in a periodic cell of 10.87 by 10.87 Å at 90° (1.18 nm²) that is 27.5 Å high. Any DFT that went into making the slab beforehand, as for its lattice constants, was done in our DFT code, another plane-wave PAW code.", "dft": "Plane-wave PAW DFT in VASP 6.6.1, with a cutoff of 500 eV, a 2×2 mesh of k-points shifted from Γ by 0.5 and 0.5 of a step, Gaussian smearing of 0.01 eV and a dipole correction. Each gas is one molecule in a box, at the same cutoff. The PAW datasets are VASP's Al, C_GW_new, H_GW, O_GW_new and Si, whose projectors are applied in real space on slabs. Structures were converged on r²SCAN+rVV10's own forces, to 0.03 eV/Å unless a doubt says otherwise, by our optimiser, in which a learned potential only chooses the next point. Each energy is then a single point from a fresh start, with its total moment held at a whole number. Where a closed shell on a slab had orbitals that polarise easily, or a narrow gap, a start with opposed moments was tried too, and a triplet if that won, if the gap was narrow or, in r²SCAN+rVV10, if one atom had filled and empty levels close together. A molecule with a small gap was tried at other total moments. Other methods began from r²SCAN+rVV10's moments, and on a slab kept an open shell's total. The lowest state is given, and that search can miss a lower one. The values in HSE06-D3(BJ), rev-vdW-DF2 and RPBE are such single points on r²SCAN+rVV10's structures, and not those methods' own minima or saddles. RPBE has no dispersion term, so can put a state that dispersion binds, as it does a large adsorbed molecule, far too high. Short launches in RPBE start each run, seed its spins, and print the charges of r²SCAN+rVV10's orbitals, which they then hold still. Their energies and forces, of which VASP can warn, aren't used.", "search": "Paths were searched with the potential PET-MAD (PET-MAD-S 1.6, learned from r²SCAN without spin), with D3(BJ) added. From 4 choices of reacting atoms it relaxed 203 poses with the bonds half made, tried to climb from 32 of them to saddles, and drove the bonds from 20 other starts, and found 51 paths, repeats included. The choices were of these sorts: at an OH bonded to one Si, with that group's own hydrogen; at an OH bonded to one Si, with that group's own hydrogen, from a start that also touches an OH bonded to one Si. A second learned potential made 158 further searches for saddles and relaxed 200 poses of the adsorbed gas. The path that is given began as the second potential's proposal. 9 of the lowest paths were then tried in DFT. The record gives one that runs downhill from the gas if there is one, and otherwise the lowest, preferring those without side reactions. Each saddle has a negative curvature in DFT, and was followed down on both sides. A lower path, or another reaction altogether, may exist. Any barrier between the gas and the path's start wasn't searched for in DFT.", "clusters": "A value “on a cluster” is the slab's in HSE06-D3(BJ), plus the named method's less HSE06-D3(BJ)'s on C3H17AlO2Si3, which is cut from each structure around the reacting atoms, with H on its 6 cut bonds. A gas is its own cluster. Those runs are PySCF's, all-electron and scalar-relativistic (X2C), with density fitting and no counterpoise correction. The functionals are in x2c-TZVPPall with added diffuse functions, and the VV10 and rVV10 terms are evaluated on densities that were converged without them. CCSD(T) is on restricted Hartree–Fock orbitals in x2c-TZVPPall, with a frozen core, and without the empty natural orbitals that MP2 and HSE06 hardly fill. MP2 adds those orbitals and the step to x2c-QZVPPall with diffuse functions, without extrapolating. Whatever the cluster leaves out, such as most of a molecule's binding by dispersion, stays the hybrid's. As a test of the cut, the change from r²SCAN+rVV10 to HSE06-D3(BJ) in the barrier differs by 0.01 eV between cluster and slab, or 1% of that value. In six other cases, ωB97M-V's values on a cluster lay a mean 0.07 eV (6%) from its values on the whole slab in our DFT code, mostly binding more, and 0.19 eV (25%) for one adsorption.", "zero_point_terms": "They are harmonic, from the vibrations of 19 atoms at and around the reacting bonds, with all the others held. Each is for r²SCAN+rVV10's own states, and needn't suit a method whose value is between others. DFT's are from central differences of 0.03 Å, which soften the turning of an X–H, so that a free H₂'s or HF's reads up to about 200i cm⁻¹. "}, "known_errors": ["This sort of step missed our check against measurements. Against 4 measured apparent activation energies, of silanes with silica's OH and of water with Al–CH₃, with zero-point terms added, r²SCAN+rVV10 was off by 0.27 eV on average (31% of their mean size), and too low in 2. On the same structures the error was 0.26 eV (30%) in HSE06-D3(BJ), 0.28 eV (33%) in rev-vdW-DF2, 0.48 eV (56%) in RPBE. Of 5 differences over 0.3 eV between those cases, r²SCAN+rVV10 had the right sign in 3, and was off by 0.45 eV (55%) on average. One reference was measured in supercritical CO₂, and one is our slope through two measured rates. No barrier of a metal precursor, or on a nitride, was checked. As a rough test of energies, one molecule's ligand exchanges in r²SCAN+rVV10 released this share of a whole cycle's measured heat, which includes the film's condensation: 72% for Al₂O₃. These checks, and any counts of repeated searches, are from calculations in our DFT code, another code. On our DFT code's structures for 81 cases, VASP's barriers and energies differed from that code's by a mean 0.016 eV in r²SCAN+rVV10 (1.4% of their mean size), by 0.009 eV or less in HSE06-D3(BJ) and RPBE (under 1%), and by 0.031 eV in rev-vdW-DF2 (3%). In the 38 quickest of 64 cases that were repeated whole, r²SCAN+rVV10's values differed by a median 0.013 eV (1%). But three of those searches ended with another path or site, and had values up to fourfold, or 1.5 eV, apart.", "In 97 random steps of this kind, searched with one potential, a second search with twice the tries found a path more than 0.1 eV lower, or one with no barrier, in 16, where barriers averaged 0.9 eV. Three slower ones hadn't ended, and neither search can find a mechanism that wasn't among its routes.", "In our DFT code, a finer k-mesh moved barriers and reaction energies by under 0.01 eV on average (under 1%), and by 0.17 eV at most.", "Energies are electronic ones, extrapolated to no smearing, with no zero-point, thermal or entropy terms and no spin–orbit coupling. They hold for this slab and coverage, and the slab's size wasn't varied for this case."], "reacting_bonds": {"site_and_mechanism": "at an OH bonded to one Si, with that group's own hydrogen, from a start that also touches an OH bonded to one Si", "bonds_to_form": ["H82–C90", "Al85–O81"], "bonds_to_break": ["O81–H82", "Al85–C90"], "pairs_that_the_search_drew_together": ["Al85–O75"]}, "outcome": "One saddle was found on the path.", "values": [{"quantity": "barrier", "definition": "The energy of the saddle less that of the path's start.", "eV": {"r²SCAN+rVV10": 0.67, "CCSD(T) on a cluster": 0.82, "HSE06-D3(BJ)": 0.68, "rev-vdW-DF2": 0.63, "RPBE": 0.4, "ωB97M-V on a cluster": 0.82}, "agreement": "The slab's 3 methods with dispersion span 0.05 eV, or 7% of r²SCAN+rVV10's value.", "zero_point_term_to_add_eV": {"r²SCAN+rVV10": -0.13}}, {"quantity": "saddle's energy from the gas", "definition": "The energy of the saddle less that of the reactants apart. It's negative where the saddle lies below the gas's level.", "eV": {"r²SCAN+rVV10": -0.67, "CCSD(T) on a cluster": -0.5, "HSE06-D3(BJ)": -0.63, "rev-vdW-DF2": -0.58, "RPBE": 0.24, "ωB97M-V on a cluster": -0.51}, "agreement": "The slab's 3 methods with dispersion agree on the sign, and span 0.09 eV, or 13% of r²SCAN+rVV10's value. RPBE, without dispersion, has the opposite sign to r²SCAN+rVV10.", "zero_point_term_to_add_eV": {"r²SCAN+rVV10": -0.04}}, {"quantity": "reverse barrier", "definition": "The energy of the saddle less that of the path's end.", "eV": {"r²SCAN+rVV10": 1.93, "CCSD(T) on a cluster": 2.17, "HSE06-D3(BJ)": 1.91, "rev-vdW-DF2": 1.89, "RPBE": 1.81, "ωB97M-V on a cluster": 2.1}, "agreement": "The slab's 3 methods with dispersion span 0.04 eV, or 2% of r²SCAN+rVV10's value.", "zero_point_term_to_add_eV": {"r²SCAN+rVV10": -0.12}}, {"quantity": "adsorption energy", "definition": "The energy of the path's start less that of the reactants apart. It's negative where the gas binds, before it reacts. Only places near the reacting sites were searched.", "eV": {"r²SCAN+rVV10": -1.33, "CCSD(T) on a cluster": -1.33, "HSE06-D3(BJ)": -1.31, "rev-vdW-DF2": -1.21, "RPBE": -0.16, "ωB97M-V on a cluster": -1.33}, "agreement": "The slab's 3 methods with dispersion agree on the sign, and span 0.12 eV, or 9% of r²SCAN+rVV10's value. RPBE, without dispersion, has the same sign as r²SCAN+rVV10.", "zero_point_term_to_add_eV": {"r²SCAN+rVV10": 0.09}}, {"quantity": "reaction energy", "definition": "The energy of the products apart less that of the reactants apart. It's negative where the step releases energy. The surface after was relaxed from this path's end, and may not be in its lowest form.", "eV": {"r²SCAN+rVV10": -2.44, "CCSD(T) on a cluster": -2.51, "HSE06-D3(BJ)": -2.36, "rev-vdW-DF2": -2.31, "RPBE": -1.72, "ωB97M-V on a cluster": -2.44}, "agreement": "The slab's 3 methods with dispersion agree on the sign, and span 0.13 eV, or 5% of r²SCAN+rVV10's value. RPBE, without dispersion, has the same sign as r²SCAN+rVV10.", "zero_point_term_to_add_eV": {"r²SCAN+rVV10": 0.06}}, {"quantity": "reaction energy to the lowest product found", "definition": "The same equation's energy, to the lowest product of a separate search over sites and conformers, which a learned potential proposed and DFT relaxed. No path to that product was calculated. This case's series take this value. Its route or site, before it relaxed: at an OH bonded to one Si, with that group's own hydrogen. In it O83 is bonded to Si56 and Al85; Al85 is bonded to O83, C94, C86 and O73.", "eV": {"r²SCAN+rVV10": -2.58, "HSE06-D3(BJ)": -2.51, "rev-vdW-DF2": -2.45, "RPBE": -1.9}, "agreement": "The slab's 3 methods with dispersion agree on the sign, and span 0.13 eV, or 5% of r²SCAN+rVV10's value. RPBE, without dispersion, has the same sign as r²SCAN+rVV10."}, {"quantity": "reaction energy before anything leaves", "definition": "The energy of the path's end less that of the reactants apart.", "eV": {"r²SCAN+rVV10": -2.6, "CCSD(T) on a cluster": -2.67, "HSE06-D3(BJ)": -2.54, "rev-vdW-DF2": -2.47, "RPBE": -1.57, "ωB97M-V on a cluster": -2.61}, "agreement": "The slab's 3 methods with dispersion agree on the sign, and span 0.13 eV, or 5% of r²SCAN+rVV10's value. RPBE, without dispersion, has the same sign as r²SCAN+rVV10.", "zero_point_term_to_add_eV": {"r²SCAN+rVV10": 0.08}}, {"quantity": "desorption energy of what leaves", "definition": "The energy of the products apart less that of the path's end. It includes the surface's relaxation afterwards, and no barrier to it was searched for.", "eV": {"r²SCAN+rVV10": 0.16, "CCSD(T) on a cluster": 0.17, "HSE06-D3(BJ)": 0.18, "rev-vdW-DF2": 0.16, "RPBE": -0.15, "ωB97M-V on a cluster": 0.17}, "agreement": "The slab's 3 methods with dispersion agree on the sign, and span 0.02 eV, or 12% of r²SCAN+rVV10's value. RPBE, without dispersion, has the opposite sign to r²SCAN+rVV10.", "zero_point_term_to_add_eV": {"r²SCAN+rVV10": -0.02}}], "rate_constants": {"about": "log₁₀ of rates in s⁻¹ over one saddle at one site, by harmonic transition-state theory. Each takes its method's energies, and r²SCAN+rVV10's quantum vibrations of the atoms that the zero-point terms cover, with those under 50 cm⁻¹ raised to that. The spread is that of the methods with dispersion. It isn't the whole error, since tunnelling, other paths, anharmonic motion and the other atoms' entropy are left out. None is given where a barrier is too low for the theory, or from a molecule that the method binds by under 3kT. They haven't been checked against measurements, and aren't rates of growth or etching.", "tables": [{"of": "From the gas over the saddle. It's for a free site and an ideal gas at 1 Torr, and holds while adsorbed molecules mostly desorb again. None is given where they would mostly fill the site.", "rates": [{"celsius": 400, "log10_per_second": {"r²SCAN+rVV10": null, "CCSD(T) on a cluster": 4.5, "HSE06-D3(BJ)": null, "rev-vdW-DF2": null, "RPBE": -1.1, "ωB97M-V on a cluster": 4.5}}]}, {"of": "From the path's start over the saddle. The molecule can desorb instead, so this doesn't rank gases by how readily they react.", "rates": [{"celsius": 100, "log10_per_second": {"r²SCAN+rVV10": 6.6, "CCSD(T) on a cluster": 4.4, "HSE06-D3(BJ)": 6.4, "rev-vdW-DF2": 7.0, "RPBE": null, "ωB97M-V on a cluster": 4.5}, "spread_in_decades": 2.6}, {"celsius": 200, "log10_per_second": {"r²SCAN+rVV10": 8.2, "CCSD(T) on a cluster": 6.5, "HSE06-D3(BJ)": 8.1, "rev-vdW-DF2": 8.6, "RPBE": null, "ωB97M-V on a cluster": 6.6}, "spread_in_decades": 2.1}, {"celsius": 300, "log10_per_second": {"r²SCAN+rVV10": 9.3, "CCSD(T) on a cluster": 7.9, "HSE06-D3(BJ)": 9.2, "rev-vdW-DF2": 9.6, "RPBE": null, "ωB97M-V on a cluster": 7.9}, "spread_in_decades": 1.7}, {"celsius": 400, "log10_per_second": {"r²SCAN+rVV10": 10.0, "CCSD(T) on a cluster": 8.8, "HSE06-D3(BJ)": 10.0, "rev-vdW-DF2": 10.3, "RPBE": null, "ωB97M-V on a cluster": 8.9}, "spread_in_decades": 1.5}]}, {"of": "Backwards from the path's end over the saddle. The molecule can desorb instead, so this doesn't rank gases by how readily they react.", "rates": [{"celsius": 100, "log10_per_second": {"r²SCAN+rVV10": -12.8, "CCSD(T) on a cluster": -16.0, "HSE06-D3(BJ)": -12.5, "rev-vdW-DF2": -12.3, "RPBE": null, "ωB97M-V on a cluster": -15.1}, "spread_in_decades": 3.7}, {"celsius": 200, "log10_per_second": {"r²SCAN+rVV10": -7.7, "CCSD(T) on a cluster": -10.2, "HSE06-D3(BJ)": -7.5, "rev-vdW-DF2": -7.3, "RPBE": null, "ωB97M-V on a cluster": -9.5}, "spread_in_decades": 2.9}, {"celsius": 300, "log10_per_second": {"r²SCAN+rVV10": null, "CCSD(T) on a cluster": null, "HSE06-D3(BJ)": -4.2, "rev-vdW-DF2": null, "RPBE": null, "ωB97M-V on a cluster": null}}]}]}, "notes": ["HSE06-D3(BJ)'s exact exchange is on VASP's coarser grid (PRECFOCK = Fast). "], "states": {"about": "All of these are r²SCAN+rVV10's, unless a key names another method. An atom's number is its place in the cell, and a bonded neighbour is any atom within about 1.3 times the sum of the covalent radii, which at a saddle can be a mere contact. Energies count from the surface before the step, with any arriving gas far away. An imaginary wavenumber is from DFT's curvature along a direction that the optimiser's model gave, so its size is roughly a lower limit. Stiff vibrations are the harmonic ones above 1300 cm⁻¹, of the atoms around the reacting bonds alone. A slab's gap and edges are those of the whole thin slab at its k-points, surface states and underside included, so they aren't the material's own. Those points omit Γ, so they can overstate even the slab's gap, and serve only to compare states. Where a molecule has no bound empty level, its LUMO is a state of its box. The dipole is the whole cell's, and is positive where its positive end is on top. Bader's charges are left out where their basins were doubtful, and on a slab with covalent bonds between like atoms, where their signs can mislead. Hirshfeld's are on another scale, and are usually several times smaller. ", "in_order": [{"state": "the surface before the step", "is": "a minimum", "lengths_Å": {"O81–H82": 0.96}, "stiff_vibrations_per_cm": [3783, 3785], "bonded_neighbours_Å": {"O75": "H76 0.96, Si50 1.67", "O81": "H82 0.96, Si55 1.67", "H82": "O81 0.96"}, "hirshfeld_charges_e": {"O75": -0.3, "O81": -0.3, "H82": 0.17}, "gap_eV": {"r²SCAN+rVV10": 1.55, "HSE06-D3(BJ)": 1.99}, "band_edges_from_the_vacuum_eV": {"r²SCAN+rVV10": {"highest_filled": -4.94, "lowest_empty": -3.39}, "HSE06-D3(BJ)": {"highest_filled": -5.25, "lowest_empty": -3.26}}, "dipole_e_Å": 0.22}, {"state": "the arriving gas", "is": "a molecule of AlC₃H₉", "lengths_Å": {"Al85–C90": 1.95}, "bonded_neighbours_Å": {"Al85": "C90 1.95, C86 1.95, C94 1.95", "C90": "H91 1.09, H92 1.10, H93 1.10, Al85 1.95"}, "hirshfeld_charges_e": {"Al85": 0.58, "C90": -0.28}, "homo_lumo_gap_eV": {"r²SCAN+rVV10": 5.73, "HSE06-D3(BJ)": 6.39}}, {"state": "the path's start", "is": "a minimum", "energy_eV": -1.33, "lengths_Å": {"H82–C90": 2.84, "Al85–O81": 1.95, "O81–H82": 0.98, "Al85–C90": 1.97, "Al85–O75": 3.81}, "bonded_neighbours_Å": {"O75": "H76 0.97, Si50 1.66", "O81": "H82 0.98, Si55 1.72, Al85 1.95", "H82": "O81 0.98", "Al85": "O81 1.95, C90 1.97, C86 1.98, C94 1.99", "C90": "H93 1.10, H92 1.10, H91 1.10, Al85 1.97"}, "hirshfeld_charges_e": {"O75": -0.28, "O81": -0.2, "H82": 0.15, "Al85": 0.42, "C90": -0.29}, "gap_eV": {"r²SCAN+rVV10": 1.58, "HSE06-D3(BJ)": 2.01}, "dipole_e_Å": -0.19}, {"state": "the saddle", "is": "a saddle", "energy_eV": -0.67, "lengths_Å": {"H82–C90": 1.53, "Al85–O81": 1.87, "O81–H82": 1.15, "Al85–C90": 2.1, "Al85–O75": 3.66}, "angles_deg": {"O81–H82–C90": 150, "Al85–C90–H82": 58, "H82–O81–Al85": 70, "C90–Al85–O81": 81}, "imaginary_wavenumber_per_cm": 1056, "bonded_neighbours_Å": {"O75": "H76 0.97, Si50 1.66", "O81": "H82 1.15, Si55 1.67, Al85 1.87", "H82": "O81 1.15, Al85 1.83", "Al85": "H82 1.83, O81 1.87, C86 1.95, C94 1.98, C90 2.10", "C90": "H92 1.09, H93 1.10, H91 1.10, Al85 2.10"}, "hirshfeld_charges_e": {"O75": -0.29, "O81": -0.26, "H82": 0.1, "Al85": 0.47, "C90": -0.23}, "gap_eV": {"r²SCAN+rVV10": 1.55, "HSE06-D3(BJ)": 1.99}, "dipole_e_Å": 0.16}, {"state": "the path's end", "is": "a minimum", "energy_eV": -2.6, "lengths_Å": {"H82–C90": 1.09, "Al85–O81": 1.75, "O81–H82": 3.08, "Al85–C90": 4.16, "Al85–O75": 2.02}, "bonded_neighbours_Å": {"O75": "H76 0.97, Si50 1.75, Al85 2.02", "O81": "Si55 1.61, Al85 1.75", "H82": "C90 1.09", "Al85": "O81 1.75, O75 2.02, C86 1.95, C94 1.96", "C90": "H91 1.09, H92 1.09, H93 1.09, H82 1.09"}, "hirshfeld_charges_e": {"O75": -0.21, "O81": -0.36, "H82": 0.03, "Al85": 0.48, "C90": -0.17}, "gap_eV": {"r²SCAN+rVV10": 1.53, "HSE06-D3(BJ)": 1.97}, "dipole_e_Å": 0.0}, {"state": "the surface after the step", "is": "a minimum", "lengths_Å": {"Al85–O81": 1.75, "Al85–O75": 2.02}, "bonded_neighbours_Å": {"O75": "H76 0.97, Si50 1.75, Al85 2.02", "O81": "Si55 1.61, Al85 1.75", "Al85": "O81 1.75, O75 2.02, C86 1.95, C94 1.96"}, "hirshfeld_charges_e": {"O75": -0.21, "O81": -0.37, "Al85": 0.48}, "gap_eV": {"r²SCAN+rVV10": 1.53, "HSE06-D3(BJ)": 1.97}, "band_edges_from_the_vacuum_eV": {"r²SCAN+rVV10": {"highest_filled": -5.26, "lowest_empty": -3.73}, "HSE06-D3(BJ)": {"highest_filled": -5.54, "lowest_empty": -3.57}}, "dipole_e_Å": 0.0}, {"state": "the leaving gas", "is": "a molecule of CH₄", "lengths_Å": {"H82–C90": 1.09}, "bonded_neighbours_Å": {"H82": "C90 1.09", "C90": "H92 1.09, H82 1.09, H91 1.09, H93 1.09"}, "hirshfeld_charges_e": {"H82": 0.04, "C90": -0.16}, "homo_lumo_gap_eV": {"r²SCAN+rVV10": 9.67, "HSE06-D3(BJ)": 10.15}}]}, "structures": {"about": "Positions in Å of the reacting groups and the atoms that hold them, with the vacuum along +z. The slab is periodic in its plane, so two bonded atoms may be printed a cell apart. The minima and saddles are r²SCAN+rVV10's.", "the path's start": "Si50 5.90 7.58 14.97; Si55 8.73 10.40 14.88; O75 5.23 7.80 16.47; H76 5.74 8.31 17.11; O81 8.48 11.09 16.43; H82 9.10 11.83 16.62; Al85 7.48 10.47 17.99; C86 5.59 10.83 17.49; H87 4.87 10.23 18.06; H88 5.36 10.67 16.43; H89 5.34 11.88 17.70; C90 8.30 11.64 19.34; H91 8.21 12.71 19.07; H92 9.36 11.44 19.49; H93 7.82 11.54 20.32; C94 7.99 8.55 18.02; H95 8.99 8.45 18.45; H96 7.33 7.93 18.65; H97 8.04 8.05 17.04", "the saddle": "Si50 5.92 7.60 14.95; Si55 8.67 10.37 14.92; O75 5.31 7.87 16.48; H76 5.96 8.06 17.17; O81 8.21 10.84 16.46; H82 8.82 11.30 17.32; Al85 7.47 10.34 18.10; C86 5.69 11.09 18.35; H87 5.27 10.87 19.33; H88 4.99 10.67 17.61; H89 5.67 12.18 18.23; C90 9.06 11.51 18.81; H91 9.72 12.25 18.34; H92 9.72 10.82 19.34; H93 8.49 12.10 19.55; C94 7.79 8.41 18.44; H95 8.63 8.30 19.13; H96 6.96 7.87 18.91; H97 8.08 7.85 17.54", "the path's end": "Si50 6.04 7.68 14.85; Si55 8.61 10.30 15.01; O75 5.90 8.28 16.48; H76 5.85 7.57 17.14; O81 7.99 10.44 16.49; H82 7.95 13.51 16.80; Al85 6.76 9.77 17.54; C86 5.28 10.99 17.87; H87 4.43 10.51 18.38; H88 4.89 11.42 16.94; H89 5.59 11.83 18.50; C90 8.09 13.70 17.86; H91 8.73 14.56 18.00; H92 8.56 12.82 18.31; H93 7.12 13.87 18.34; C94 7.46 8.59 18.94; H95 7.97 9.16 19.73; H96 6.68 8.02 19.46; H97 8.19 7.87 18.56"}, "run_times": ["search for the step's paths with the learned potential PET-MAD and D3(BJ) (97 atoms): 2,795 s on 16 vCPUs (AMD EPYC).", "first guesses at the step's saddles with the learned potential PET-MAD and D3(BJ) (97 atoms): 342 s on 16 vCPUs (AMD EPYC).", "searches for saddles and their ends with a learned potential, and not DFT, 3 runs (97 atoms): 16 to 142 s each on one shared H100.", "relaxations with a learned potential, and not DFT, 2 runs (92 to 97 atoms): 30 to 37 s each on one shared H100.", "checks of the proposed structures with the learned potential PET-MAD and D3(BJ), 2 runs (97 atoms): 36 to 117 s each on 8 vCPUs (AMD EPYC, Intel Xeon).", "search for the lowest product with the learned potential PET-MAD and D3(BJ) (97 atoms): 323 s on 16 vCPUs (AMD EPYC).", "single points of a molecule or a capped cluster in HSE06-D3(BJ), ωB97M-V, r²SCAN+rVV10, in a triple-zeta basis, in PySCF, 7 runs (5 to 26 atoms): 13 to 224 s each on 8 vCPUs (AMD EPYC, Intel Xeon).", "CCSD(T) of a molecule or a capped cluster in a triple-zeta basis, with MP2 in a quadruple-zeta one, in PySCF, 3 runs (5 to 13 atoms): 9 to 138 s each on 8 vCPUs (AMD EPYC, Intel Xeon).", "CCSD(T) of a molecule or a capped cluster in a triple-zeta basis, with MP2 in a quadruple-zeta one, in PySCF, 4 runs (21 to 26 atoms): 496 to 1,303 s each on 16 vCPUs (AMD EPYC)."]}